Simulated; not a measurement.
{"formula": "C8H6BrNS2", "space_group": "P2_1", "property": "Bader charges", "method": {"name": "r²SCAN+rVV10, with Bader's analysis of the density", "program": "our DFT code", "known_error": "In our tests on over 100 crystals, our DFT code's and VASP's mean charges of an element differed by 0.01 e in the median, and by about 0.3 e at most, in perchlorates, where our DFT code's match a calculation with all the electrons."}, "notes": ["Sites are numbered by element in the order of the structure's list, and are given only where an element's atoms differ by 0.05 e or more.", "A Bader charge is not an oxidation state: in a salt it's usually smaller, and in an alloy it also counts how the atoms share the space.", "Our own script averages the atoms' charges, and gives any maximum of the density on a bond between two like atoms of a non-metal or metalloid to those atoms.", "The remaining notes are on the crystal's structure and ground state.", "In a crystal of molecules, the gap in r²SCAN+rVV10 was typically 35 to 45% narrower than by G₀W₀ in our tests."], "structure": {"cell": {"a": 9.74, "b": 3.893, "c": 11.563, "beta": 96.32}, "sites": [["C", "2a", 0.1038, 0, 0.3446], ["C", "2a", 0.1226, 0.0817, 0.8932], ["C", "2a", 0.1416, 0.9228, 0.4609], ["C", "2a", 0.1916, 0.9095, 0.262], ["C", "2a", 0.2658, 0.7528, 0.4938], ["C", "2a", 0.2705, 0.862, 0.0918], ["C", "2a", 0.3177, 0.7424, 0.299], ["C", "2a", 0.3565, 0.6603, 0.4149], ["H", "2a", 0.0076, 0.1325, 0.3177], ["H", "2a", 0.0403, 0.8937, 0.8974], ["H", "2a", 0.0755, 0.9963, 0.5262], ["H", "2a", 0.1031, 0.3089, 0.9435], ["H", "2a", 0.1307, 0.1535, 0.8031], ["H", "2a", 0.4521, 0.527, 0.4421], ["N", "2a", 0.1679, 0.9734, 0.1443], ["S", "2a", 0.2882, 0.9009, 0.9453], ["S", "2a", 0.407, 0.6656, 0.1804], ["Br", "2a", 0.3126, 0.6366, 0.6532]], "relaxed_in": "r²SCAN+rVV10", "starting_structure": "a measured one from the Crystallography Open Database"}, "values": {"mean_charges_e": {"C": 0.05, "H": 0.08, "N": -1.26, "S": 0.23, "Br": -0.1}, "charges_of_unlike_sites_e": {"C1": -0.01, "C2": -0.14, "C3": 0.01, "C4": 0.49, "C5": -0.11, "C6": 0.37, "C7": -0.21, "C8": 0.05, "S1": 0.2, "S2": 0.26}, "mean_basin_volumes_Å3": {"C": 10.0, "H": 6.2, "N": 15.3, "S": 25.5, "Br": 34.2}}, "ground_state": {"method": "r²SCAN+rVV10", "program": "our DFT code", "energy_above_hull_meV_per_atom": 262, "magnetic_order": "none"}, "run_times": {"this_property": ["Our DFT code, r²SCAN+rVV10 single point with Bader charges (36 atoms, 96 k-points): 23 s on 16 vCPUs (AMD EPYC)."]}}